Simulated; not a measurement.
{"series": "A free film of monoclinic (P2₁/c) ZrO2 with (-111) faces, 5 layers of cations thick, at its crystal's own lattice, bare", "what_changes": "the cell, in which a larger one allows more reconstructions", "about": "These values are gathered from the members' own records, and the series may have further members that aren't given here. A pair of members is compared in the methods that have both. The methods disagree on it if two put it in opposite orders, each by more than any stated margin, and it's otherwise too close to tell if one is within that margin. Signs are counted likewise. A percentage is null where the mean size is within the margin. Agreement between methods doesn't show that they're right.", "quantities": [{"quantity": "the mean surface energy of its two faces, in J/m²", "methods_and_checks": ["Single points, in VASP unless another code is named, on r²SCAN+rVV10 structures that the learned potential PET-MAD searched, at 0 K with static nuclei. One-shot HSE06 is HSE06's energy and levels on r²SCAN+rVV10's orbitals, without self-consistency. r²SCAN+rVV10's bare surface energies, as means over Wulff shapes, against 17 measured on oxides, nearly all by calorimetry on powders: 28% off on average (our mark is 25%), and 7 are too large in size; the changes between them are 79% off (mark 50%), and 37 of 49 go the right way. This missed our marks. The measurements disagree too: monoclinic ZrO2 has 3.45 J/m² by its heat of solution (Radha et al., 2009), and 1.93 by that of adsorbing water (Drazin and Castro, 2015). r²SCAN+rVV10's shifts of the outer atoms, against 18 from diffraction on TiO2, Al2O3, MgO and ZnO: 64% off on average (our mark is 40%), and 12 are too large in size; 16 of 18 have the right sign. This missed our marks. A search with twice the effort, from another seed, found a lower form, by over 0.02 J/m², in 0 of 40 bare films that keep their phase. The largest gain was 0.00 J/m², or 0% of their mean surface energy. The records give the forms so found, but a film with no such start may have missed as much."], "members": [{"member": "1×1", "r²SCAN+rVV10": 1.363, "r²SCAN": 1.14, "PBEsol": 1.082, "LDA": 1.294, "one-shot HSE06": 1.044}, {"member": "1×2", "r²SCAN+rVV10": 1.362, "r²SCAN": 1.139, "PBEsol": 1.082, "LDA": 1.294, "one-shot HSE06": 1.043}, {"member": "2×1", "r²SCAN+rVV10": 1.363, "r²SCAN": 1.14, "PBEsol": 1.083, "LDA": 1.295, "one-shot HSE06": 1.043}], "agreement": {"margin": 0.02, "all methods": {"on_each_member's_sign": {"agree": 3, "disagree": 0}, "on_each_pair's_order": {"agree": 0, "disagree": 0, "too_close_to_tell": 3}}, "r²SCAN against r²SCAN+rVV10": {"on_each_member's_sign": {"agree": 3, "disagree": 0}, "on_each_pair's_order": {"agree": 0, "disagree": 0, "too_close_to_tell": 3}, "mean_difference": -0.223, "mean_absolute_difference_as_percent_of_the_mean_size": 16.4, "mean_absolute_difference_in_changes_between_members_as_percent_of_their_mean_size": null}, "PBEsol against r²SCAN+rVV10": {"on_each_member's_sign": {"agree": 3, "disagree": 0}, "on_each_pair's_order": {"agree": 0, "disagree": 0, "too_close_to_tell": 3}, "mean_difference": -0.28, "mean_absolute_difference_as_percent_of_the_mean_size": 20.6, "mean_absolute_difference_in_changes_between_members_as_percent_of_their_mean_size": null}, "LDA against r²SCAN+rVV10": {"on_each_member's_sign": {"agree": 3, "disagree": 0}, "on_each_pair's_order": {"agree": 0, "disagree": 0, "too_close_to_tell": 3}, "mean_difference": -0.0683, "mean_absolute_difference_as_percent_of_the_mean_size": 5.0, "mean_absolute_difference_in_changes_between_members_as_percent_of_their_mean_size": null}, "one-shot HSE06 against r²SCAN+rVV10": {"on_each_member's_sign": {"agree": 3, "disagree": 0}, "on_each_pair's_order": {"agree": 0, "disagree": 0, "too_close_to_tell": 3}, "mean_difference": -0.319, "mean_absolute_difference_as_percent_of_the_mean_size": 23.4, "mean_absolute_difference_in_changes_between_members_as_percent_of_their_mean_size": null}}}, {"quantity": "the film's energy over the compound's usual crystal, in meV per cation", "methods_and_checks": ["Single points, in VASP unless another code is named, on r²SCAN+rVV10 structures that the learned potential PET-MAD searched, at 0 K with static nuclei. One-shot HSE06 is HSE06's energy and levels on r²SCAN+rVV10's orbitals, without self-consistency. r²SCAN+rVV10's bare surface energies, as means over Wulff shapes, against 17 measured on oxides, nearly all by calorimetry on powders: 28% off on average (our mark is 25%), and 7 are too large in size; the changes between them are 79% off (mark 50%), and 37 of 49 go the right way. This missed our marks. The measurements disagree too: monoclinic ZrO2 has 3.45 J/m² by its heat of solution (Radha et al., 2009), and 1.93 by that of adsorbing water (Drazin and Castro, 2015). r²SCAN+rVV10's shifts of the outer atoms, against 18 from diffraction on TiO2, Al2O3, MgO and ZnO: 64% off on average (our mark is 40%), and 12 are too large in size; 16 of 18 have the right sign. This missed our marks. A search with twice the effort, from another seed, found a lower form, by over 0.02 J/m², in 0 of 40 bare films that keep their phase. The largest gain was 0.00 J/m², or 0% of their mean surface energy. The records give the forms so found, but a film with no such start may have missed as much."], "members": [{"member": "1×1", "r²SCAN+rVV10": 377.4, "r²SCAN": 315.8, "PBEsol": 299.7, "LDA": 358.3, "one-shot HSE06": 289.1}, {"member": "1×2", "r²SCAN+rVV10": 377.3, "r²SCAN": 315.6, "PBEsol": 299.6, "LDA": 358.3, "one-shot HSE06": 288.9}, {"member": "2×1", "r²SCAN+rVV10": 377.6, "r²SCAN": 315.9, "PBEsol": 300.0, "LDA": 358.9, "one-shot HSE06": 288.9}], "agreement": {"margin": 3.0, "all methods": {"on_each_member's_sign": {"agree": 3, "disagree": 0}, "on_each_pair's_order": {"agree": 0, "disagree": 0, "too_close_to_tell": 3}}, "r²SCAN against r²SCAN+rVV10": {"on_each_member's_sign": {"agree": 3, "disagree": 0}, "on_each_pair's_order": {"agree": 0, "disagree": 0, "too_close_to_tell": 3}, "mean_difference": -61.7, "mean_absolute_difference_as_percent_of_the_mean_size": 16.3, "mean_absolute_difference_in_changes_between_members_as_percent_of_their_mean_size": null}, "PBEsol against r²SCAN+rVV10": {"on_each_member's_sign": {"agree": 3, "disagree": 0}, "on_each_pair's_order": {"agree": 0, "disagree": 0, "too_close_to_tell": 3}, "mean_difference": -77.7, "mean_absolute_difference_as_percent_of_the_mean_size": 20.6, "mean_absolute_difference_in_changes_between_members_as_percent_of_their_mean_size": null}, "LDA against r²SCAN+rVV10": {"on_each_member's_sign": {"agree": 3, "disagree": 0}, "on_each_pair's_order": {"agree": 0, "disagree": 0, "too_close_to_tell": 3}, "mean_difference": -18.9, "mean_absolute_difference_as_percent_of_the_mean_size": 5.0, "mean_absolute_difference_in_changes_between_members_as_percent_of_their_mean_size": null}, "one-shot HSE06 against r²SCAN+rVV10": {"on_each_member's_sign": {"agree": 3, "disagree": 0}, "on_each_pair's_order": {"agree": 0, "disagree": 0, "too_close_to_tell": 3}, "mean_difference": -88.5, "mean_absolute_difference_as_percent_of_the_mean_size": 23.4, "mean_absolute_difference_in_changes_between_members_as_percent_of_their_mean_size": null}}}, {"quantity": "the film's gap, in eV", "methods_and_checks": ["Single points, in VASP unless another code is named, on r²SCAN+rVV10 structures that the learned potential PET-MAD searched, at 0 K with static nuclei. One-shot HSE06 is HSE06's energy and levels on r²SCAN+rVV10's orbitals, without self-consistency. The crystals' ionisation energies in HSE06, one-shot or self-consistent, against 9 from photoemission on oxides and GaN: 7% off on average (our mark is 10%), and 3 are too large in size; the changes between them are 71% off (mark 50%), and 24 of 27 go the right way. This missed our marks. A search with twice the effort, from another seed, found a lower form, by over 0.02 J/m², in 0 of 40 bare films that keep their phase. The largest gain was 0.00 J/m², or 0% of their mean surface energy. The records give the forms so found, but a film with no such start may have missed as much. One-shot gaps are wider than self-consistent ones by 10% in TiO2, 32% in CeO2, and within 5% of them in our other compounds that had both."], "members": [{"member": "1×1", "r²SCAN+rVV10": 3.92, "one-shot HSE06": 5.11}, {"member": "1×2", "r²SCAN+rVV10": 3.92, "one-shot HSE06": 5.11}, {"member": "2×1", "r²SCAN+rVV10": 3.92, "one-shot HSE06": 5.11}], "agreement": {"margin": 0.05, "one-shot HSE06 against r²SCAN+rVV10": {"on_each_member's_sign": {"agree": 3, "disagree": 0}, "on_each_pair's_order": {"agree": 0, "disagree": 0, "too_close_to_tell": 3}, "mean_difference": 1.19, "mean_absolute_difference_as_percent_of_the_mean_size": 30.4, "mean_absolute_difference_in_changes_between_members_as_percent_of_their_mean_size": null}}}, {"quantity": "the crystal's ionisation energy through the film's faces, as their mean, in eV", "methods_and_checks": ["Single points, in VASP unless another code is named, on r²SCAN+rVV10 structures that the learned potential PET-MAD searched, at 0 K with static nuclei. One-shot HSE06 is HSE06's energy and levels on r²SCAN+rVV10's orbitals, without self-consistency. The crystals' ionisation energies in HSE06, one-shot or self-consistent, against 9 from photoemission on oxides and GaN: 7% off on average (our mark is 10%), and 3 are too large in size; the changes between them are 71% off (mark 50%), and 24 of 27 go the right way. This missed our marks. A search with twice the effort, from another seed, found a lower form, by over 0.02 J/m², in 0 of 40 bare films that keep their phase. The largest gain was 0.00 J/m², or 0% of their mean surface energy. The records give the forms so found, but a film with no such start may have missed as much. One-shot gaps are wider than self-consistent ones by 10% in TiO2, 32% in CeO2, and within 5% of them in our other compounds that had both."], "members": [{"member": "1×1", "r²SCAN+rVV10": 7.16, "one-shot HSE06": 7.89}, {"member": "1×2", "r²SCAN+rVV10": 7.16, "one-shot HSE06": 7.89}, {"member": "2×1", "r²SCAN+rVV10": 7.16, "one-shot HSE06": 7.89}], "agreement": {"margin": 0.05, "one-shot HSE06 against r²SCAN+rVV10": {"on_each_member's_sign": {"agree": 3, "disagree": 0}, "on_each_pair's_order": {"agree": 0, "disagree": 0, "too_close_to_tell": 3}, "mean_difference": 0.73, "mean_absolute_difference_as_percent_of_the_mean_size": 10.2, "mean_absolute_difference_in_changes_between_members_as_percent_of_their_mean_size": null}}}, {"quantity": "the mean surface stress, in N/m", "methods_and_checks": ["Single points, in VASP unless another code is named, on r²SCAN+rVV10 structures that the learned potential PET-MAD searched, at 0 K with static nuclei. One-shot HSE06 is HSE06's energy and levels on r²SCAN+rVV10's orbitals, without self-consistency. It hasn't been checked against measurements. A search with twice the effort, from another seed, found a lower form, by over 0.02 J/m², in 0 of 40 bare films that keep their phase. The largest gain was 0.00 J/m², or 0% of their mean surface energy. The records give the forms so found, but a film with no such start may have missed as much."], "members": [{"member": "1×1", "r²SCAN+rVV10": 2.88}, {"member": "1×2", "r²SCAN+rVV10": 2.89}, {"member": "2×1", "r²SCAN+rVV10": 2.91}]}]}